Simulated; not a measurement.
{"series": "Core levels of the compounds MMe3, as free molecules", "what_changes": "the central atom M", "about": "These values are gathered from the members' own records, and the series may have further members that aren't given here. A pair of members is compared in the methods that have both. The methods disagree on it if two put it in opposite orders, each by more than any stated margin, and it's otherwise too close to tell if one is within that margin. Signs are counted likewise. A percentage is null where the mean size is within the margin. Agreement between methods doesn't show that they're right.", "quantities": [{"quantity": "C 1s binding energy from the vacuum level, in eV", "methods_and_checks": ["Plane-wave PAW DFT in VASP 6.6.1, as the difference of total energies with and without a core hole, corrected on a surface for the hole's periodic images. Each functional takes the same structure, which r²SCAN+rVV10 in our DFT code relaxed, mostly from a learned potential's proposal. Each element's binding energies are tied to one measured line, so the functionals' agreement on their size shows little, and it's their changes between members that test them. The runs have a frozen core, and on our test molecules r²SCAN's 2p shifts of Al, Si, P and S were on average 6 to 7% larger than all-electron PySCF's, by up to 0.6 eV, and some metals' were off by as large a share or more. A small shift whose initial- and final-state parts nearly cancel can be off by a larger one. A member with unlike atoms of an element gives the sort that its note names. Unless the quantity names an element, that atom can be of another element from one member to the next, as the one that binds comes first. Outside metals each face has its own zero, its vacuum level, so a change of binding energy between faces includes that of their potentials, and spectra wouldn't show it as it stands. Members can differ in their site and coverage, and their own records have the known errors."], "members": [{"member": "BMe3", "note": "1s of C bonded to 3 H and B", "r²SCAN": 289.89, "HSE06": 289.91, "RPBE": 289.88, "PBEsol": 289.94}, {"member": "AlMe3", "note": "1s of C bonded to 3 H and Al; its sort is unchecked against measurements", "r²SCAN": 289.45, "HSE06": 289.48, "RPBE": 289.44, "PBEsol": 289.54}, {"member": "PMe3", "note": "1s of C bonded to 3 H and P", "r²SCAN": 290.29, "HSE06": 290.3, "RPBE": 290.25, "PBEsol": 290.33}, {"member": "GaMe3", "note": "1s of C bonded to 3 H and Ga; its sort is unchecked against measurements", "r²SCAN": 289.58, "HSE06": 289.6, "RPBE": 289.56, "PBEsol": 289.67}, {"member": "AsMe3", "note": "1s of C bonded to 3 H and As; its sort is unchecked against measurements", "r²SCAN": 290.08, "HSE06": 290.09, "RPBE": 290.03, "PBEsol": 290.13}, {"member": "InMe3", "note": "1s of C bonded to 3 H and In; its sort is unchecked against measurements", "r²SCAN": 289.35, "HSE06": 289.39, "RPBE": 289.33, "PBEsol": 289.47}, {"member": "SbMe3", "note": "1s of C bonded to 3 H and Sb; its sort is unchecked against measurements", "r²SCAN": 289.76, "HSE06": 289.79, "RPBE": 289.73, "PBEsol": 289.86}, {"member": "BiMe3", "note": "1s of C bonded to 3 H and Bi; its sort is unchecked against measurements", "r²SCAN": 289.49, "HSE06": 289.51, "RPBE": 289.45, "PBEsol": 289.6}], "agreement": {"margin": 0.1, "all methods": {"on_each_member's_sign": {"agree": 8, "disagree": 0}, "on_each_pair's_order": {"agree": 24, "disagree": 0, "too_close_to_tell": 4}}, "HSE06 against r²SCAN": {"on_each_member's_sign": {"agree": 8, "disagree": 0}, "on_each_pair's_order": {"agree": 25, "disagree": 0, "too_close_to_tell": 3}, "mean_difference": 0.0225, "mean_absolute_difference_as_percent_of_the_mean_size": 0.0, "mean_absolute_difference_in_changes_between_members_as_percent_of_their_mean_size": 3.1}, "RPBE against r²SCAN": {"on_each_member's_sign": {"agree": 8, "disagree": 0}, "on_each_pair's_order": {"agree": 25, "disagree": 0, "too_close_to_tell": 3}, "mean_difference": -0.0275, "mean_absolute_difference_as_percent_of_the_mean_size": 0.0, "mean_absolute_difference_in_changes_between_members_as_percent_of_their_mean_size": 4.5}, "PBEsol against r²SCAN": {"on_each_member's_sign": {"agree": 8, "disagree": 0}, "on_each_pair's_order": {"agree": 24, "disagree": 0, "too_close_to_tell": 4}, "mean_difference": 0.0813, "mean_absolute_difference_as_percent_of_the_mean_size": 0.0, "mean_absolute_difference_in_changes_between_members_as_percent_of_their_mean_size": 9.1}}}]}